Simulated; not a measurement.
{"formula": "CaCdFeF6", "space_group": "P4_2nm", "property": "relaxed structure and formation energy", "method": {"name": "r²SCAN+U (U = 2.5 eV on Fe)", "program": "dft", "known_error": "On oxides and halides with a U in our tests, it missed measured formation enthalpies by 0.03 eV per atom and volumes by 1% on average. Its competing phases and elements may have used any of our builds. Put on one zero, their energies agreed within 0.13 meV per atom in nine of ten, but about one magnetic run in fifty ended in another state."}, "notes": ["A learned potential took the relaxation's first steps, and DFT finished it. No distortion of lower symmetry was looked for, except any that an order of spins or orbitals brings, so the crystal may be unstable against one.", "The hull is built from a list of measured and predicted phases of these elements, in the same method. Most of those were relaxed by a learned potential and then loosely by DFT, which in a few left the potential's cell as it was.", "The energies of the metals with a U, and of O₂, F₂ and Cl₂, each have a shift that is fitted to measured formation enthalpies.", "In our tests on fluorides of Cr and Co, the method favoured the metal's higher valence by about 0.2 eV per metal atom, which bears on the energy above the hull.", "A label such as F1 counts that element's sites, in the structure's order.", "The formation energy is relative to fcc Ca, hcp Cd, Fe's fitted energy and F₂'s fitted energy.", "Our list of phases has no other structure of this formula, so none was compared.", "In our tests on five chlorides and bromides, the gap in r²SCAN with a U was up to 1.5 eV too narrow. We have tested no fluoride, whose gap may be several eV too narrow.", "r²SCAN+U can choose the wrong magnetic order, or give one to a crystal that really has none."], "caution": "Some of these results are doubtful; see the notes after them.", "values": {"formation_energy_eV_per_atom": -3.05, "energy_above_hull_meV_per_atom": 52, "band_gap_eV": 2.01, "gap_is_direct": false, "least_direct_gap_eV": 2.21, "density_g_per_cm3": 4.14, "volume_Å3_per_atom": 14.37, "magnetic_order": "ferromagnetic", "kind_of_order_is_decided_in_this_method": false, "net_moment_μB_per_formula_unit": 4.0, "dimensions_of_bonding": 3, "is_polar": true, "nearest_neighbours_Å": {"Fe–F": 2.03, "Cd–F": 2.19, "Ca–F": 2.22}, "neighbours": {"Ca": "6 F (2 at 2.22, 2 at 2.26 and 2 at 2.29 Å) [CaF₆ octahedron, angles 73 to 103°]", "Cd": "6 F (2 at 2.19, 2 at 2.24 and 2 at 2.27 Å) [CdF₆ octahedron, angles 72 to 103°]", "Fe": "6 F (2 at 2.03, 2 at 2.11 and 2 at 2.12 Å) [FeF₆ octahedron, angles 77 to 102°]", "F1": "1 Fe at 2.11 Å, 1 Ca at 2.22 Å and 1 Cd at 2.24 Å", "F2": "1 Fe at 2.12 Å, 1 Cd at 2.19 Å and 1 Ca at 2.26 Å", "F3": "1 Fe at 2.03 Å, 1 Cd at 2.27 Å and 1 Ca at 2.29 Å"}, "shortest_distances_of_other_pairs_Å": {"Ca–Cd": 3.44, "Ca–Fe": 3.46, "Cd–Fe": 3.46}, "lowest_mixture_of_other_formulas": [{"formula": "CaF2", "space_group": "Fm-3m", "share_of_atoms": 0.333, "formation_energy_eV_per_atom": -4.259, "structure_is_from": "the Materials Project"}, {"formula": "CdF2", "space_group": "Fm-3m", "share_of_atoms": 0.333, "formation_energy_eV_per_atom": -2.509, "structure_is_from": "the Materials Project"}, {"formula": "FeF2", "space_group": "P4_2/mnm", "share_of_atoms": 0.333, "formation_energy_eV_per_atom": -2.537, "structure_is_from": "the Materials Project"}], "energy_above_that_mixture_meV_per_atom": 52}, "structure": {"cell": {"a": 4.996, "c": 10.363}, "sites": [["Ca", "2a", 0, 0, 0], ["Cd", "2a", 0, 0, 0.3316], ["Fe", "2a", 0, 0, 0.6659], ["F", "4c", 0.1867, 0.1867, 0.5067], ["F", "4c", 0.1897, 0.1897, 0.8247], ["F", "4c", 0.212, 0.212, 0.1666]], "relaxed_in": "r²SCAN+U (U = 2.5 eV on Fe)", "before_relaxation": {"source": "a calculated one from the Alexandria database", "space_group": "P4_2nm", "cell": {"a": 5.081, "c": 10.458}, "sites": [["Ca", "2a", 0, 0, 0], ["Cd", "2a", 0, 0, 0.3321], ["Fe", "2a", 0, 0, 0.6659], ["F", "4c", 0.1877, 0.1877, 0.5079], ["F", "4c", 0.1892, 0.1892, 0.8247], ["F", "4c", 0.2117, 0.2117, 0.1659]]}}, "notes_on_the_results": {"notes": ["Another state ties with parallel spins, which are shown by convention.", "The lowest orders that were compared lie within 1 meV per magnetic atom of each other, so in this method the crystal would order only below about 10 K, if at all, unless other pairs of spins couple more strongly.", "Through its 6 F, Ca shares edges with 1 Cd and 1 Fe, and corners with 4 Cd and 4 Fe. Through its 6 F, Cd shares edges with 1 Ca and 1 Fe, and corners with 4 Ca and 4 Fe. Through its 6 F, Fe shares edges with 1 Ca and 1 Cd, and corners with 4 Ca and 4 Cd.", "The magnetic order is undecided, since the lowest states are too close to rank with confidence.", "The gap depends on the order: in r²SCAN+U and on the same k-points, another state, with opposed spins and no net moment, has a gap that is 0.11 eV wider.", "Occupations of the d shells' natural orbitals, out of 1 for each spin, with U = 2.5 eV on Fe: Fe, majority 1.00 × 4, 0.99 and minority 0.99, 0.09, 0.06, 0.03, 0.02.", "The electrons with a U may settle in several states, and this is the lowest that a search found in this cell.", "The band gap runs from the top of the valence bands at A in the minority spin to the bottom of the conduction bands at Γ in the other. The least direct gap within one spin lies at Γ."]}, "run_times": {"relaxation_and_ground_state": ["The learned potential PET-OMat, first guess at the structure, which DFT may not use (18 atoms): 7 s on 4 vCPUs (AMD EPYC).", "r²SCAN+U single point, 10 runs (18 atoms): from 15 s (18 k-points, spin-polarised, light settings) to 90 s (144 k-points, spin-polarised) on 4 vCPUs, summing to 5.5 min.", "r²SCAN+U single point, 6 runs (36 atoms, spin-polarised): from 17 s (32 k-points, light settings) to 62 s (72 k-points) on 16 vCPUs (Intel Xeon), summing to 2.9 min.", "r²SCAN+U search for the lowest filling of the orbitals, 2 runs (18 atoms, 8 k-points, spin-polarised, light settings): 21 to 65 s each on 4 vCPUs (Intel Xeon).", "r²SCAN+U relaxation (18 atoms, 75 k-points, spin-polarised, 6 steps): 22 s on 16 vCPUs (Intel Xeon).", "r²SCAN+U single point with band energies, 2 runs (18 atoms, 144 k-points, spin-polarised): 31 s (bands at 15 k-points) and 51 s (bands at 47 k-points) on 16 vCPUs (Intel Xeon).", "Together these used 1.7 vCPU-hours."]}}